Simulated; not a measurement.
{"formula": "Rh2PtZn4", "space_group": "I4/mmm", "property": "plasma frequency and Fermi velocity", "method": {"name": "r²SCAN", "program": "The DFT code and BoltzTraP2 26.3.1", "known_error": "In our tests on 28 metals, its plasma frequencies missed the measured ones by 13% in the median and were mostly too high, most of all in the magnets Fe and FeSn, at 1.7 and 2.6 times the measured."}, "notes": ["BoltzTraP2 interpolated the bands from 180 irreducible k-points. The sums over the Fermi surface are at 300 K, without spin–orbit coupling. The plasma frequency is Drude's, unscreened. All electrons are taken to have one mean free path λ, which isn't calculated. Correlations that make electrons heavier are left out."], "values": {"plasma_frequency_eV": 4.23, "rms_fermi_velocity_1e5_m_per_s": 7.7, "resistivity_times_mean_free_path_1e-16_ohm_m2": 21.5, "lowest_plasma_frequency_eV": 3.76, "highest_plasma_frequency_eV": 4.44, "resistivity_times_mean_free_path_along_best_axis_1e-16_ohm_m2": 19.8, "resistivity_times_mean_free_path_along_worst_axis_1e-16_ohm_m2": 26.2}, "structure": {"cell": {"a": 5.887, "c": 6.029}, "sites": [["Rh", "4c", 0, 0.5, 0], ["Pt", "2a", 0, 0, 0], ["Zn", "8f", 0.25, 0.25, 0.25]], "relaxed_in": "r²SCAN", "starting_structure": "a calculated one from the Alexandria database"}, "ground_state": {"method": "r²SCAN", "program": "dft", "energy_above_hull_meV_per_atom": 20, "magnetic_order": "none"}, "notes_on_the_results": {"notes": ["The plasma frequency is 4.44 eV in the ab plane and 3.76 along c, with a root mean square of 4.23. On their own k-mesh, these sums have 0.17 states per eV and atom at the Fermi level.", "The resistivity times λ is 19.8 × 10⁻¹⁶ Ω m² in the ab plane and 26.2 along c, with a harmonic mean of 21.5."]}, "run_times": {"this_property": ["r²SCAN single point with band energies, 2 runs (7 atoms, 8×8×8 k-mesh): 12 s (bands at 75 k-points) and 19 s (bands at 180 k-points) on 4 vCPUs (AMD EPYC).", "r²SCAN single point with band energies (7 atoms, 8×8×8 k-mesh, bands at 320 k-points): 10 s on 16 vCPUs (AMD EPYC).", "BoltzTraP2, band interpolation and Boltzmann transport, 2 runs (7 atoms): 12 s (5 bands, 75 irreducible k-points) and 18 s (6 bands, 180 irreducible k-points) on 4 vCPUs (AMD EPYC).", "Together these used 6.7 vCPU-minutes."]}}